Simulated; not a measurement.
{"formula": "Y2Se2S", "space_group": "Immm", "property": "effective masses", "method": {"name": "r²SCAN+rVV10 without spin–orbit coupling or phonons, as the bare bands' conductivity masses, averaged over each edge's carriers at 300 K", "program": "The DFT code and BoltzTraP2 26.3.1", "known_error": "In our tests against HSE06 with spin–orbit coupling, r²SCAN's mean masses were 8% off for the electrons of 12 semiconductors and 13% off for the holes of nine, which were mostly too light."}, "notes": ["A carrier's mass is the harmonic mean over directions.", "The distance to the next band is the least at one k-point, among the states within 0.1 eV of the edge.", "Coordinates of k are in the reciprocal axes of the conventional cell.", "The remaining notes are on the crystal's structure and ground state.", "The gap in r²SCAN+rVV10 is typically 20 to 30% too narrow, by our tests."], "values": {"electron_mass_mₑ": 0.45, "electron_masses_by_direction_mₑ": {"along a": 0.26, "along c": 0.45, "along b": 1.8}, "electron_density_of_states_mass_mₑ": 0.57, "effective_density_of_conduction_states_at_300_K_per_cm3": 1.1e+19, "conduction_bottom_at": "zone-boundary point k = (0, 0, 1)", "distance_to_the_next_conduction_band_eV": 1.74, "hole_mass_mₑ": 0.5, "hole_masses_by_direction_mₑ": {"along a": 0.25, "along b": 0.77, "along c": 1.3}, "hole_density_of_states_mass_mₑ": 0.6, "effective_density_of_valence_states_at_300_K_per_cm3": 1.2e+19, "valence_top_at": "Γ", "distance_to_the_next_valence_band_eV": 0.16}, "structure": {"cell": {"a": 3.971, "b": 5.656, "c": 12.222}, "sites": [["Y", "4i", 0, 0, 0.1567], ["Se", "4j", 0.5, 0, 0.3223], ["S", "2b", 0, 0.5, 0.5]], "relaxed_in": "r²SCAN+rVV10", "starting_structure": "a calculated one, made by putting other elements into a structure from the Materials Project or the Crystallography Open Database and relaxing it with the learned potential PET-OMat"}, "ground_state": {"method": "r²SCAN+rVV10", "program": "dft", "energy_above_hull_meV_per_atom": 37, "magnetic_order": "none"}, "notes_on_the_results": {"notes": ["The remaining notes are on the crystal's structure and ground state.", "The crystal lies 37 meV per atom above another structure of this formula, one built by analogy with a form of Sm₂Se₂S, in space group Cmcm."]}, "run_times": {"this_property": ["r²SCAN+rVV10 single point with band energies, 3 runs (5 atoms, 64 k-points): from 9 s (bands at 77 k-points) to 14 s (bands at 183 k-points) on 4 vCPUs (AMD EPYC), summing to 32 s.", "r²SCAN+rVV10 single point with band energies, 3 runs (5 atoms, 64 k-points): from 5 s to 8 s (both of those: bands at 320 k-points) on 16 vCPUs (AMD EPYC), summing to 19 s.", "BoltzTraP2, band interpolation and Boltzmann transport (5 atoms, 4 bands, 559 irreducible k-points): 31 s on 4 vCPUs (AMD EPYC).", "Together these used 9.3 vCPU-minutes."]}}